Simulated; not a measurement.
{"formula": "NaIn(SeO3)2", "space_group": "Pnma", "property": "electric field gradients and quadrupole couplings", "method": {"name": "r²SCAN", "program": "dft", "known_error": "In our tests on 74 crystals, 83 quadrupole couplings of various elements lay typically 10% from the measured ones, and within 25% four times in five, though small ones can be far off."}, "notes": ["The gradients are for atoms at rest. Vzz is the tensor's principal value of largest size. A coupling is the size of eQVzz/h, for the isotope's tabulated quadrupole moment Q (Stone, IAEA, INDC(NDS)-0833, 2021). A site's number counts its element's sites in the structure's order.", "Spin–orbit coupling is left out, which can move the gradients at and beside In. In our tests it moved some heavy elements' by next to nothing, and Bi's in Bi₂Se₃ by over half.", "The remaining notes are on the crystal's structure and ground state.", "The gap in r²SCAN is typically 20 to 30% too narrow, by our tests."], "values": {"sites": {"Na": {"Vzz_1e21_V_per_m2": -0.34, "asymmetry": 0.33, "isotope": "23Na", "quadrupole_coupling_size_MHz": 0.849, "highest_NQR_line_MHz": 0.432}, "In": {"Vzz_1e21_V_per_m2": -2.72, "asymmetry": 0.58, "Vzz_axis": "at 23° to its shortest bond (to O)", "isotope": "115In", "quadrupole_coupling_size_MHz": 50.9, "highest_NQR_line_MHz": 8.24}, "Se1": {"Vzz_1e21_V_per_m2": -34.0, "asymmetry": 0.0}, "Se2": {"Vzz_1e21_V_per_m2": -35.8, "asymmetry": 0.06}, "O1": {"Vzz_1e21_V_per_m2": 13.7, "asymmetry": 0.28, "isotope": "17O", "quadrupole_coupling_size_MHz": 8.5, "highest_NQR_line_MHz": 2.51}, "O2": {"Vzz_1e21_V_per_m2": 13.7, "asymmetry": 0.45, "isotope": "17O", "quadrupole_coupling_size_MHz": 8.5, "highest_NQR_line_MHz": 2.46}, "O3": {"Vzz_1e21_V_per_m2": 13.9, "asymmetry": 0.25, "isotope": "17O", "quadrupole_coupling_size_MHz": 8.61, "highest_NQR_line_MHz": 2.55}, "O4": {"Vzz_1e21_V_per_m2": 14.1, "asymmetry": 0.22, "isotope": "17O", "quadrupole_coupling_size_MHz": 8.7, "highest_NQR_line_MHz": 2.58}}}, "structure": {"cell": {"a": 12.835, "b": 5.496, "c": 8.246}, "sites": [["Na", "4c", 0.107, 0.25, 0.0146], ["In", "4c", 0.4015, 0.25, 0.1923], ["Se", "4c", 0.2116, 0.25, 0.4895], ["Se", "4c", 0.4309, 0.25, 0.7841], ["O", "4c", 0.3394, 0.25, 0.4348], ["O", "4c", 0.487, 0.25, 0.9704], ["O", "8d", 0.0056, 0.5131, 0.1941], ["O", "8d", 0.2167, 0.0072, 0.618]], "relaxed_in": "r²SCAN", "starting_structure": "a calculated one from the Materials Cloud three-dimensional crystals database, as copied in the data set Massive Atomic Diversity"}, "ground_state": {"method": "r²SCAN", "program": "dft", "energy_above_hull_meV_per_atom": 0, "magnetic_order": "none"}, "notes_on_the_results": {"notes": ["By Löwdin's projections, In's p orbital along the axis of Vzz holds 0.40 electrons, and the two across it 0.41 each on average. These counts move charge from anions to cations, so they compare only between sites with like neighbours, and to about 0.03 electron. In our tests an imbalance of under 0.2 electron followed the gradient poorly."]}, "run_times": {"this_property": ["r²SCAN single point with electric field gradients (40 atoms, 105 k-points): 22 s on 16 vCPUs (AMD EPYC).", "r²SCAN single point (40 atoms, 105 k-points): 32 s on 16 vCPUs (AMD EPYC).", "Together these used 14 vCPU-minutes."]}}